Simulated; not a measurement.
{"formula": "LaVGe3", "space_group": "P6_3/mmc", "property": "altermagnetism and spin splitting", "method": {"name": "r²SCAN", "program": "dft", "known_error": "Its classing of a given order agreed with a second analysis for all 137 antiferromagnets in our tests, and r²SCAN overstated the largest splitting by 40% in the one metal that we set against photoemission (Yang et al., arXiv:2405.12575)."}, "notes": ["A mean splitting is over a k-mesh with points where symmetry allows no splitting, which in our tests made it typically 5% too low, and can hide most of a small one.", "The search can miss an order that alternates from cell to cell, which would be no altermagnet. In our tests on 166 altermagnets that such a search had put below all other sorts of order, a missed one cut that lead by over 25% in a quarter of them, and lay below the altermagnet in two.", "The remaining notes are on the crystal's structure and ground state.", "r²SCAN can give a metal moments that are too large, or that the real one lacks, and can choose the wrong order."], "structure": {"cell": {"a": 6.26, "c": 5.815}, "sites": [["La", "2c", "1/3", "2/3", 0.25], ["V", "2a", 0, 0, 0], ["Ge", "6h", 0.803, 0.606, 0.25]], "relaxed_in": "r²SCAN", "starting_structure": "a calculated one from the Materials Project"}, "values": {"is_altermagnet": true, "largest_spin_moment_within_a_sphere_μB": 1.59, "wave_type": "g", "mean_splitting_in_the_top_1_eV_of_filled_states_eV": 0.039, "mean_splitting_in_the_bottom_1_eV_of_empty_states_eV": 0.053, "largest_splitting_in_those_filled_states_eV": 0.218, "largest_spin_polarisation_of_a_current_percent": 0, "is_clearly_below_other_sorts_of_order": null, "best_other_order_less_best_altermagnet_meV_per_magnetic_atom": 41}, "ground_state": {"method": "r²SCAN", "program": "dft", "energy_above_hull_meV_per_atom": 0, "magnetic_order": "antiferromagnetic"}, "notes_on_the_results": {"notes": ["In the calculated order, spins are opposed in all of the V–V pairs at 2.91 Å. The real crystal's pattern can be another.", "It is an altermagnet, of g-wave type. No translation or inversion takes one spin's atoms to the other's, but a sixfold screw rotation does. So the two spins' bands are split, with a sign that changes across four surfaces through Γ. Of the orders that were searched, the best that isn't an altermagnet lies 41 meV per V higher. That compares the best order of each sort on the structure and k-points of the search's rougher runs, and so leaves out what each gains by relaxing. Some planes of its magnetic atoms lie 5.4 Å apart, and with the spins reversed in every other period across those it would be no altermagnet. With no atom moved, that order lies 48 meV per V higher. The energy that is given for the best other order counts that one too.", "The splittings leave out spin–orbit coupling, and are between each band and the same band of the other spin at its k-point. The largest splitting found in the top 1 eV of the filled states is 0.22 eV, between −0.50 and −0.28 eV from the Fermi level, at a point near k = (0.37, 0, 0.22). Bands are paired in order of energy, which understates a splitting where they cross. By its symmetry, a current is unpolarised in every direction. Here k is in the reciprocal axes of the conventional cell."]}, "run_times": {"this_property": ["r²SCAN single point (10 atoms, 252 k-points, spin-polarised): 53 s on 4 vCPUs (Intel Xeon).", "r²SCAN single point (20 atoms, 126 k-points, spin-polarised): 58 s on 16 vCPUs (AMD EPYC).", "Together these used 19 vCPU-minutes."]}}